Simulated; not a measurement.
{"formula": "ScSI", "space_group": "Pmmn", "property": "Bader charges", "method": {"name": "r²SCAN+rVV10, with Bader's analysis of the density", "program": "our DFT code", "known_error": "In our tests on over 100 crystals, our DFT code's and VASP's mean charges of an element differed by 0.01 e in the median, and by about 0.3 e at most, in perchlorates, where our DFT code's match a calculation with all the electrons."}, "notes": ["A Bader charge is not an oxidation state: in a salt it's usually smaller, and in an alloy it also counts how the atoms share the space.", "Our own script averages the atoms' charges, and gives any maximum of the density on a bond between two like atoms of a non-metal or metalloid to those atoms.", "The values leave out spin–orbit coupling.", "The remaining notes are on the crystal's structure and ground state.", "The gap in r²SCAN+rVV10 is typically 20 to 30% too narrow, by our tests.", "With spin–orbit coupling a gap in r²SCAN+rVV10 is usually too narrow, so it needn't be nearer the real one than the gap without."], "structure": {"origin_choice": 2, "cell": {"a": 3.901, "b": 5.07, "c": 8.939}, "sites": [["Sc", "2a", 0.25, 0.25, 0.1122], ["S", "2b", 0.25, 0.75, 0.0767], ["I", "2b", 0.25, 0.75, 0.6512]], "relaxed_in": "r²SCAN+rVV10", "starting_structure": "a calculated one, made by putting other elements into a structure from the Materials Project or the Crystallography Open Database and relaxing it with the learned potential PET-OMat"}, "values": {"mean_charges_e": {"Sc": 1.85, "S": -1.26, "I": -0.59}, "mean_basin_volumes_Å3": {"Sc": 10.4, "S": 29.3, "I": 48.7}}, "ground_state": {"method": "r²SCAN+rVV10", "program": "our DFT code", "energy_above_hull_meV_per_atom": 0, "magnetic_order": "none"}, "run_times": {"this_property": ["Our DFT code, r²SCAN+rVV10 single point with Bader charges (6 atoms, 210 k-points): 18 s on 4 vCPUs (Intel Xeon)."]}}